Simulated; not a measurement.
{"step": "SiHCl3* → SiCl3* + H*", "covered_by": "Br*, 10 in the cell, or 7.4 a nm²", "face": "Mo₃Si(110)", "about": "Part of a network of reactions for the thermal atomic layer deposition of Mo3Si on itself. The slab was cut from the crystal at rev-vdW-DF2's lattice (a = 4.891 Å), and is 6.7 Å thick, with its lowest 44% of atoms held and Si outermost. In rev-vdW-DF2 it had the lowest surface energy of 15 endings of 5 low-index faces that aren't polar, each in its smallest cell, at chemical potentials midway between those of the film's equilibria with its two neighbouring solids. In rev-vdW-DF2's tests of this slab with Cl, CO and an adatom, a finer k-mesh than the energies' moved an energy of adsorption by up to 0.008 eV (0.5%), a wider cell (where the site was the same) by 0.005 eV (0.3%), and more held layers by 0.05 eV (3.1%), where the percentages are of those energies' mean size.", "method": "Plane-wave PAW DFT in our DFT code. rev-vdW-DF2 made the structures and vibrations, from starts that learned potentials proposed, and r²SCAN+rVV10, optB88-vdW and RPBE are single points on those structures. optB88-vdW is close kin to rev-vdW-DF2, so their agreement shows little. RPBE has no dispersion, so it binds large fragments too weakly, to the slab and to each other. A star marks what is adsorbed. Energies are electronic, with no zero-point energy unless they say so. PET-MAD ran with D3 dispersion. The slab is Mo48Si24, with its lowest 32 atoms held, in a cell of 1.35 nm² by 25 Å, with a dipole correction. Its k-mesh is 2×2 shifted for structures and 3×3 shifted for energies, which are extrapolated from a Gaussian smearing of 0.2 eV. Each energy had a search for lower electronic states. rev-vdW-DF2's also tested for a magnet, and the other methods have spin only where it found one. In a bond or a structure the slab's atoms are marked (s) and the layer's (l), and z is from the slab's highest atom under the layer alone. Atoms count as bonded within 1.22 times the sum of their covalent radii plus 0.1 Å, and hollows of different stacking aren't told apart. Wavenumbers are with the slab held still, so by the reduced mass the stretch of a bond to one of its atoms is too low, by up to about half where that atom is much the lighter. The layer is held still too, so the stretch of a heavy atom's bond to one of its light atoms can be several times too low. The layer's copies are spectators, and whatever the equation names is added to them. Every structure has that same count, which stay whole on the slab but are arranged anew, and its energy is taken against the layer alone, as its own search arranged it, which needn't be the lowest way. What is added can squeeze the spectators into the rest of a small cell, which can cost more than on a wide face at this coverage. Only a metal atom that is added, bare or in a complex, may bond to spectators, and not if one of its ligands is their like. Any other bond to one counts as another species, and so as another step. Whether such a layer would form, or last at a process's temperature, isn't tested here. Each reactant and product is at its lowest found, in a cell of its own with the whole layer. But SiHCl3* was sought by landing the free molecule, so a lower form may lie behind a barrier. A path may pass through such a form, and the values still count from the given one.", "the_layer_alone_in_rev-vdW-DF2": {"copies_by_their_bonds": {"Br to 1 Mo and 1 Si": 6, "Br to 1 Mo": 2, "Br to 1 Si": 2}}, "search": "The learned potential PET-MAD began 18 scans and 40 guesses with the bonds half made, tried tops in 192 further arrangements of the spectators, and refined the lowest. DFT tried 2 of its lowest paths, and a lower one may exist. Moves between sites, of the spectators too, are taken to be faster than the step.", "known_errors": ["Against 15 barriers of small molecules on Ru, Rh, Ir and NiAl, derived from measurements (three are those of functionals that match molecular beams, one of them RPBE), the mean absolute error was 0.41 eV (46% of the mean size) in rev-vdW-DF2, 0.50 (55%) in r²SCAN+rVV10, 0.35 (39%) in optB88-vdW and 0.16 (18%) in RPBE. On average rev-vdW-DF2 put the 7 from the gas 0.56 eV (77%) too low, the 5 splittings on the surface 0.29 eV (31%) too low and the 3 recombinations 0.28 eV (22%) too high. In rev-vdW-DF2, 29 differences between them of over 0.2 eV (0.87 on average) were 58% off, and 86% had the right sign. So rev-vdW-DF2 missed our pass mark (0.2 eV and 25%, with differences under 50% off and 85% right in sign). RPBE met it. Trends between faces are barely tested. No measured case had a halogen, a precursor or a large ligand, or was on Mo or a silicide.", "That check is of clean faces. Among spectators only two values were checked, water's binding among O on Ru and CO's barrier to burning among O on Rh (with 0.44 of a layer, against the measured 0.5), and the mean absolute error was 0.18 eV (20% of the mean size) in rev-vdW-DF2, 0.33 (37%) in r²SCAN+rVV10, 0.18 (21%) in optB88-vdW and 0.27 (30%) in RPBE. These are too few for a pass.", "A lower arrangement may exist. A fragment that is no step's reactant has seldom had such a start.", "Of 161 random states and tops on covered faces, a search twice as long from another seed found one lower by over 0.1 eV for 29 (18%), by 1.12 eV at most, and only a higher one for 25. It found one for 1 of the 2 that had none.", "In 14 random cases with no spin in the narrower cells, VASP's r²SCAN+rVV10 gave the saddles' heights over their two ends within 0.008 eV of this program's on average (1.0% of their mean size), and 0.04 eV at worst."], "outcome": "The top is a saddle that was converged on DFT's forces, with a negative curvature along its mode. DFT relaxations from its two sides gave the structures before and after it. Those could stop at 0.05 eV/Å, so either may be a shelf and no true minimum. It's the highest point of a path of several stages, not all of which DFT followed. The reactants are still whole on both sides of this saddle, so it only changes how they're bound. A further search went on from there towards the products, and its top lies 0.07 eV lower in rev-vdW-DF2.", "top_above_the_reactants_eV": {"covered": {"rev-vdW-DF2": 1.31, "r²SCAN+rVV10": 1.35, "optB88-vdW": 1.43, "RPBE": 2.47, "range": "1.16 eV, 71% of their mean size (0.12 eV without RPBE)"}, "clean": {"rev-vdW-DF2": -0.01, "r²SCAN+rVV10": -0.01, "optB88-vdW": 0.02, "RPBE": 0.09}}, "top_above_the_free_molecule_eV": {"covered": {"rev-vdW-DF2": 1.0, "r²SCAN+rVV10": 1.0, "optB88-vdW": 0.99, "RPBE": 2.71, "range": "1.72 eV, 121% of their mean size (0.01 eV without RPBE)", "signs": "agree"}, "clean": {"rev-vdW-DF2": -0.49, "r²SCAN+rVV10": -0.53, "optB88-vdW": -0.54, "RPBE": 0.29}}, "rise_of_the_top_from_the_clean_face_eV": {"rev-vdW-DF2": 1.49, "r²SCAN+rVV10": 1.53, "optB88-vdW": 1.53, "RPBE": 2.41, "range": "0.92 eV, 53% of their mean size (0.04 eV without RPBE)", "signs": "agree"}, "rates": {"about": "By transition-state theory, at kT/h over the highest in free energy of the top and the two sides, with no tunnelling, diffusion or count of equivalent paths. Where two fragments meet, a constant is per site, and is to be multiplied by both coverages. The adsorbate's atoms vibrate harmonically on a rigid slab, with imaginary modes and those under 50 cm⁻¹ raised to that, which understates the entropy of what is loosely bound. They leave out the layer's own vibrations and the entropy of its arrangements. The products apart have no energy here, so no rise to them is counted.", "°C": [200, 300, 400], "forward": {"rev-vdW-DF2_zero_point_change_to_the_top_eV": -0.04, "rev-vdW-DF2_prefactor_over_the_top_at_300_°C_per_s": "2.4e+11", "log10_rate_constant_per_s": {"rev-vdW-DF2": [-2.2, 0.2, 1.9], "r²SCAN+rVV10": [-2.6, -0.1, 1.6], "optB88-vdW": [-3.5, -0.9, 1.0], "RPBE": [-14.5, -10.0, -6.8], "range": [12.3, 10.2, 8.7], "range_without_RPBE": [1.3, 1.1, 0.9]}}, "from_the_gas": {"about": "Of an ideal gas that is trapped at every collision, and then either leaves or takes this step, on 15 sites a nm². It assumes a free way to where the path begins, which may be a ready hole in the layer, so the real chance may be orders of magnitude lower.", "collisions_per_site_and_s_at_10_Pa": [6900.0, 6300.0, 5800.0], "log10_chance_per_collision_if_the_way_in_is_free": {"rev-vdW-DF2": [-15.4, -13.4, -12.0], "r²SCAN+rVV10": [-15.5, -13.5, -12.0], "optB88-vdW": [-15.4, -13.4, -12.0], "RPBE": [-33.7, -28.5, -24.8], "range": [18.3, 15.1, 12.8], "range_without_RPBE": [0.1, 0.1, 0.0]}}}, "in_rev-vdW-DF2": {"apart": {"SiHCl3*": "it lies clear of the slab", "H*": "H to 2 Mo"}, "along_the_path": {"before": {"eV_against_the_top_on_the_structures_mesh": -0.15, "parting_Si2–H3_Å": 1.52, "bonded": "no bond to the slab"}, "top": {"eV_against_the_top_on_the_structures_mesh": 0.0, "parting_Si2–H3_Å": 1.61, "bonded": "Si to 1 Mo; H to 1 Mo"}, "after": {"eV_against_the_top_on_the_structures_mesh": -0.13, "parting_Si2–H3_Å": 1.84, "bonded": "Si to 1 Mo; H to 1 Mo"}}, "at_the_top": {"bonds_to_the_slab_Å": {"Si2–Mo(s)": [3.01], "H3–Mo(s)": [1.83]}, "own_bonds_Å": {"Cl1–Si2": 2.05, "Si2–H3": 1.61, "Si2–Cl4": 2.05, "Si2–Cl5": 2.05}, "bader_charge_e": -0.13, "bader_charges_e": {"Cl1": -0.72, "Si2": 2.62, "H3": -0.59, "Cl4": -0.72, "Cl5": -0.73}, "work_function_eV": {"the_layer_alone": 5.41, "with_it": 5.37}, "wavenumbers_cm-1": "87i 50 71 89 100 105 172 188 209 412 422 548 548 1088 1613", "to_the_nearest_spectators_Å": ["Cl1–Br(l) 3.34", "Cl4–Br(l) 3.34", "Cl1–Br(l) 3.49"], "structure_Å": "Cl1 0.00 0.00 3.59; Si2 -1.66 0.44 2.48; H3 -1.07 1.27 1.23; Cl4 -2.63 1.86 3.59; Cl5 -2.85 -1.23 2.52; Mo(s) -1.43 0.77 -0.50; Br(l) 1.31 -2.31 1.57; Br(l) -5.24 2.32 1.57; Br(l) 2.76 0.82 1.61"}}, "notes": ["SiHCl3* is bound differently on the clean face (H to 1 Mo), so the two faces' values are of unlike states.", "On the clean face, the saddle's mode hardly changes the reacting Si–H distance, so it's mainly another motion, such as a turn, a slide or an approach to the slab.", "In RPBE the reactant lies above the free molecule at this structure, so barriers and rates from that state mean little there."], "run_times": ["a search for a fragment's layers with the learned potential PET-MAD (92 atoms): 2,892 s on 16 vCPUs (AMD EPYC).", "anneals by molecular dynamics, and relaxations with a learned potential, and not DFT (82 atoms): 86 s on one shared H100.", "relaxations with a learned potential, and not DFT (82 atoms): 2 s on one shared H100.", "rev-vdW-DF2 relaxation of a slab in our DFT code, 5 runs (82 atoms): 75 to 168 s each on 16 vCPUs (AMD EPYC, Intel Xeon).", "rev-vdW-DF2 single point on a slab in our DFT code, with a search for lower electronic states, 4 runs (82 to 87 atoms): 21 to 367 s each on 16 vCPUs (AMD EPYC).", "a search for a fragment's poses with the learned potential PET-MAD (77 atoms): 608 s on 16 vCPUs (AMD EPYC).", "a search for a step's saddles with the learned potential PET-MAD, 3 runs (77 to 87 atoms): 892 to 3,052 s each on 16 vCPUs (AMD EPYC).", "a search for a fragment's poses among spectators with the learned potential PET-MAD (87 atoms): 393 s on 16 vCPUs (AMD EPYC).", "rev-vdW-DF2 search for a saddle and its ends in our DFT code, with the learned potential PET-MAD choosing the steps, 2 runs (87 atoms): 660 to 744 s each on 16 vCPUs (AMD EPYC).", "r²SCAN+rVV10 single point on a slab in our DFT code, with a search for lower electronic states, 2 runs (82 to 87 atoms): 125 to 318 s each on 16 vCPUs (AMD EPYC, Intel Xeon).", "optB88-vdW single point on a slab in our DFT code, with a search for lower electronic states, 2 runs (82 to 87 atoms): 44 to 55 s each on 16 vCPUs (AMD EPYC).", "RPBE single point on a slab in our DFT code, with a search for lower electronic states, 2 runs (82 to 87 atoms): 59 to 86 s each on 16 vCPUs (AMD EPYC, Intel Xeon).", "rev-vdW-DF2 force constants of an adsorbate by finite differences in our DFT code (87 atoms): 469 s on 16 vCPUs (AMD EPYC)."]}